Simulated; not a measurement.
{"material": "amorphous SiO₂/largely crystalline HfO₂ with an oxide layer of 50% Ge and 50% La", "family": "dipole layers between amorphous silica and largely crystalline hafnia", "design": {"dopant": "Ge", "codopant": "La", "share": 50}, "added_cations_1e14_per_cm2": {"Ge": 3.63, "La": 3.63}, "method": "Learned potentials made this structure. NEP89 quenched the two films, and PET-MAD relaxed them, and then, with every mass set to 25 u, melted the middle of the stack at 5000 K, held it at 3200 K for 4.5 ps, cooled it to 1400 K in 9 ps and then to 100 K, and relaxed it. r²SCAN at 500 eV (PAW, Γ point, dipole correction) then relaxed it for up to 12 steps, towards 0.12 eV/Å. Atoms tagged 0 stayed where the potentials put them, and those tagged 2 moved as one body. The undoped stacks' and crystalline oxides' values were calculated beforehand in the DFT code, with the same PAW files. A threshold shift is the vacuum step of a blank, which is the same stack with a layer of HfO₂, less this stack's.", "check_against_measurements": "This method missed its check: for six elements, differences between mean shifts were 0.32 V off, where 0.25 was allowed and predicting no change gives 0.44. That supports a large change's direction, and not its size. The other quantities are unchecked. No measured shift was compared for Ge.", "limits": "There is no silicon channel, gate metal or fixed charge, and the layer was put at the interface by hand. The potentials have no explicit long-range electrostatics. PET-MAD's energies favour large dipoles more than r²SCAN's do, so it probably exaggerates differences between layers. The slab's free faces can set its gap. The melt's height is fixed by an assumed volume for each oxide, which the added thickness mostly repeats.", "note": "This is one small glass. Its step scatters from glass to glass by 0.6 to 1.2 V, depending on the layer, so only the mean of many is a prediction. A state's shares are as the DFT code divides it among the atoms, and another division would give other shares.", "zero_of_the_shifts": "The blank only adds HfO₂ to HfO₂, which should shift nothing, yet its vacuum step lies 0.26 ± 0.05 V from that of the stack with no layer, for an unknown cause. So the zero of these shifts is unsure by about that much, and those from the blank were mostly more negative than the measured ones.", "threshold_shift_of_all_cells_V": {"mean": -0.325, "standard_error": 0.071, "cells": 128, "mean_from_the_stack_with_no_layer": -0.06}, "r2SCAN": {"vacuum_step_hafnia_less_silica_eV": -0.915, "slab_gap_eV": 4.146, "highest_filled_state_shares": {"Si": 0.0, "O": 0.94, "Hf": 0.04, "La": 0.01, "Ge": 0.0}, "lowest_empty_state_shares": {"Si": 0.01, "O": 0.47, "Hf": 0.33, "La": 0.15, "Ge": 0.04}, "threshold_shift_V": -0.701, "largest_force_left_eV_per_angstrom": 0.111, "dopants": {"Ge": {"effective_coordination_number": 3.95, "oxygen_bond_angstrom": 1.762, "share_of_its_oxygens_on_Si": 0.14, "share_of_its_oxygens_on_Hf": 0.43}, "La": {"effective_coordination_number": 5.9, "oxygen_bond_angstrom": 2.474, "share_of_its_oxygens_on_Si": 0.21, "share_of_its_oxygens_on_Hf": 0.47}}, "Si_O_Si_bridges": 46, "oxygens_on_one_Si": 4, "O_O_bonds": 0}, "structure_from_the_learned_potentials": {"cell_angstrom": [10.5, 10.5, 29.0], "elements": "Si O Si O O O O O O Si O O O O Si Si O Si O Si O O O O Si O Si Si O O Si O O Si Si Si O O O Si O Si O O O Si Si Si Si O O O O O O O O O O O Si Si O O Si O O Si O O O O Hf O O O O O O O O O O O Hf Hf Hf O Hf O O O O O Hf Hf O O Hf O Hf O O O Hf O O O O Hf Hf O O Hf O O O O Hf Hf O O Hf Hf O O Hf O O Hf O O O Hf Hf O O O Hf O Hf O Hf O O La O La O O O La O O Ge O O O O Ge Ge La O O O Ge", "tags": "1110101011001010111000011000011000001001101011011110011011100010000111001111212221121112122211122121222212112221222121112112111221111221122122221111111111111111111111", "positions_angstrom": [[6.276, 9.711, 10.713], [10.234, 1.114, 10.126], [2.518, 8.828, 11.392], [9.895, 1.526, 6.016], [6.18, 2.652, 12.148], [2.95, 8.216, 5.294], [3.66, 8.632, 12.46], [3.954, 6.67, 8.719], [8.864, 2.483, 12.064], [9.914, 1.294, 11.706], [7.539, 0.433, 5.248], [5.524, 9.154, 5.219], [1.398, 7.622, 11.548], [8.316, 4.594, 7.66], [7.277, 8.008, 12.992], [4.426, 3.384, 8.542], [5.334, 0.534, 10.768], [7.235, 4.45, 8.823], [2.002, 2.213, 10.301], [0.412, 2.685, 6.559], [1.203, 8.597, 7.205], [1.874, 0.763, 8.183], [1.94, 2.366, 6.143], [7.422, 5.793, 9.712], [8.301, 5.951, 11.064], [10.326, 4.081, 5.994], [7.068, 9.426, 5.689], [8.041, 10.284, 8.289], [0.317, 2.795, 8.188], [5.547, 8.538, 9.863], [2.148, 1.421, 11.722], [9.375, 7.399, 7.239], [2.1, 6.208, 6.788], [9.219, 7.242, 5.622], [4.06, 9.236, 5.948], [2.875, 1.327, 6.993], [0.762, 1.855, 12.523], [3.12, 4.274, 8.213], [8.546, 5.795, 5.297], [7.555, 3.255, 11.52], [7.963, 7.352, 11.692], [1.636, 7.568, 6.015], [8.556, 8.374, 13.963], [5.764, 4.244, 8.188], [7.543, 3.247, 9.905], [4.925, 1.99, 11.321], [8.265, 1.59, 6.124], [4.222, 8.249, 8.969], [0.582, 6.854, 10.373], [4.605, 2.986, 10.098], [7.601, 10.126, 9.835], [0.289, 7.352, 5.089], [3.415, 0.221, 5.95], [9.901, 5.849, 10.861], [2.976, 8.813, 9.824], [9.588, 9.929, 7.953], [7.777, 4.765, 12.094], [6.6, 9.328, 12.267], [9.294, 10.484, 12.374], [7.849, 1.303, 7.703], [10.303, 8.498, 8.003], [2.657, 5.803, 8.263], [1.518, 5.972, 9.396], [7.112, 9.356, 7.321], [8.732, 4.411, 6.116], [4.313, 8.902, 7.5], [8.168, 8.371, 5.088], [0.956, 1.689, 9.175], [1.906, 10.339, 11.564], [10.406, 8.061, 9.534], [4.19, 2.051, 7.639], [7.878, 3.098, 5.623], [2.86, 2.851, 16.373], [1.141, 1.534, 15.932], [0.668, 5.866, 20.238], [3.958, 5.628, 13.859], [0.811, 4.296, 23.911], [7.923, 0.506, 20.378], [4.312, 4.296, 23.912], [0.812, 9.545, 23.912], [9.564, 1.887, 21.902], [4.319, 0.678, 20.327], [2.963, 9.882, 15.63], [7.812, 9.544, 23.911], [7.446, 10.243, 17.071], [4.597, 4.941, 18.516], [5.788, 8.069, 19.776], [4.314, 9.545, 23.912], [2.546, 7.316, 19.819], [6.063, 9.862, 22.092], [6.061, 1.889, 21.902], [9.564, 9.862, 22.091], [5.647, 6.942, 18.105], [6.261, 7.104, 13.814], [0.745, 4.789, 18.293], [2.562, 8.394, 23.482], [4.309, 7.104, 23.849], [4.155, 4.404, 16.616], [9.563, 3.145, 23.484], [0.881, 1.131, 20.103], [4.313, 5.73, 22.381], [7.815, 4.295, 23.912], [7.815, 7.103, 23.852], [4.314, 1.855, 23.859], [7.627, 6.556, 17.65], [2.562, 4.614, 22.093], [3.922, 8.637, 19.657], [7.957, 6.054, 15.782], [9.564, 4.609, 22.089], [6.063, 3.144, 23.485], [9.564, 8.394, 23.483], [7.778, 7.121, 19.794], [0.813, 7.103, 23.856], [4.314, 0.483, 22.386], [2.557, 7.14, 21.898], [0.476, 4.77, 16.38], [0.814, 1.854, 23.858], [8.849, 1.053, 17.906], [7.86, 2.989, 17.542], [9.842, 7.389, 19.839], [2.564, 1.892, 21.904], [4.327, 1.844, 15.473], [9.438, 1.736, 19.733], [2.563, 3.146, 23.486], [8.372, 0.316, 15.261], [0.904, 8.501, 19.785], [2.812, 1.797, 19.623], [6.064, 4.612, 22.094], [6.064, 7.138, 21.9], [6.139, 1.384, 19.658], [6.622, 4.632, 17.708], [2.059, 3.228, 18.322], [6.346, 1.595, 17.596], [7.814, 0.48, 22.384], [0.812, 5.732, 22.382], [0.452, 9.69, 14.393], [4.527, 3.124, 19.415], [7.813, 1.853, 23.854], [0.814, 0.482, 22.385], [0.569, 9.057, 16.943], [7.815, 5.729, 22.382], [9.566, 7.137, 21.9], [6.063, 8.395, 23.482], [2.564, 9.866, 22.095], [8.168, 8.431, 17.197], [4.141, 7.989, 14.517], [8.041, 3.32, 15.57], [10.282, 3.39, 14.62], [2.153, 6.906, 15.293], [3.334, 1.028, 17.753], [0.586, 5.421, 13.721], [10.332, 7.177, 15.668], [7.557, 2.848, 19.628], [9.734, 6.368, 18.096], [9.258, 9.986, 14.06], [3.608, 1.836, 12.274], [9.736, 3.447, 18.584], [4.356, 6.042, 20.286], [5.604, 9.774, 16.123], [1.226, 10.271, 15.938], [4.285, 0.361, 16.382], [6.167, 4.79, 14.992], [2.595, 5.902, 18.374], [6.352, 9.787, 18.895], [2.221, 3.655, 14.668], [2.271, 5.414, 14.317]]}, "structure_after_r2SCAN": {"cell_angstrom": [10.5, 10.5, 29.0], "elements": "Si O Si O O O O O O Si O O O O Si Si O Si O Si O O O O Si O Si Si O O Si O O Si Si Si O O O Si O Si O O O Si Si Si Si O O O O O O O O O O O Si Si O O Si O O Si O O O O Hf O O O O O O O O O O O Hf Hf Hf O Hf O O O O O Hf Hf O O Hf O Hf O O O Hf O O O O Hf Hf O O Hf O O O O Hf Hf O O Hf Hf O O Hf O O Hf O O O Hf Hf O O O Hf O Hf O Hf O O La O La O O O La O O Ge O O O O Ge Ge La O O O Ge", "tags": "1110101011001010111000011000011000001001101011011110011011100010000111001111212221121112122211122121222212112221222121112112111221111221122122221111111111111111111111", "positions_angstrom": [[6.271, 9.723, 10.701], [10.236, 1.137, 10.091], [2.518, 8.85, 11.35], [9.895, 1.526, 6.016], [6.201, 2.651, 12.136], [2.95, 8.216, 5.294], [3.716, 8.691, 12.361], [3.954, 6.67, 8.719], [8.893, 2.528, 12.029], [9.928, 1.333, 11.664], [7.539, 0.433, 5.248], [5.524, 9.154, 5.219], [1.409, 7.639, 11.53], [8.316, 4.594, 7.66], [7.361, 8.071, 12.968], [4.426, 3.384, 8.542], [5.335, 0.549, 10.741], [7.231, 4.467, 8.821], [2.017, 2.232, 10.282], [0.412, 2.685, 6.559], [1.203, 8.597, 7.205], [1.874, 0.763, 8.183], [1.94, 2.366, 6.143], [7.414, 5.817, 9.699], [8.303, 5.971, 11.044], [10.326, 4.081, 5.994], [7.068, 9.426, 5.689], [8.041, 10.284, 8.289], [0.317, 2.795, 8.188], [5.539, 8.546, 9.86], [2.165, 1.428, 11.698], [9.375, 7.399, 7.239], [2.1, 6.208, 6.788], [9.219, 7.242, 5.622], [4.06, 9.236, 5.948], [2.875, 1.327, 6.993], [0.777, 1.874, 12.49], [3.12, 4.274, 8.213], [8.546, 5.795, 5.297], [7.564, 3.274, 11.51], [8.005, 7.383, 11.666], [1.636, 7.568, 6.015], [8.649, 8.461, 13.907], [5.764, 4.244, 8.188], [7.547, 3.268, 9.897], [4.936, 1.998, 11.315], [8.265, 1.59, 6.124], [4.217, 8.248, 8.968], [0.587, 6.855, 10.371], [4.608, 2.998, 10.099], [7.602, 10.126, 9.829], [0.289, 7.352, 5.089], [3.415, 0.221, 5.95], [9.899, 5.845, 10.837], [2.952, 8.825, 9.777], [9.588, 9.929, 7.953], [7.758, 4.793, 12.08], [6.629, 9.362, 12.252], [9.311, 10.512, 12.291], [7.849, 1.303, 7.703], [10.303, 8.498, 8.003], [2.657, 5.803, 8.263], [1.516, 5.973, 9.39], [7.112, 9.356, 7.321], [8.732, 4.411, 6.116], [4.313, 8.902, 7.5], [8.168, 8.371, 5.088], [0.968, 1.7, 9.168], [1.896, 10.355, 11.514], [10.408, 8.061, 9.529], [4.19, 2.051, 7.639], [7.878, 3.098, 5.623], [3.042, 2.984, 16.253], [1.295, 1.653, 15.828], [0.869, 6.025, 20.106], [4.074, 5.713, 13.675], [1.019, 4.479, 23.785], [8.134, 0.668, 20.253], [4.521, 4.479, 23.786], [1.02, 9.728, 23.786], [9.772, 2.07, 21.776], [4.516, 0.84, 20.202], [3.08, 9.99, 15.512], [8.021, 9.727, 23.785], [7.591, 10.369, 16.965], [4.789, 5.096, 18.384], [5.997, 8.213, 19.663], [4.522, 9.727, 23.786], [2.752, 7.47, 19.688], [6.272, 10.045, 21.966], [6.269, 2.072, 21.776], [9.772, 10.044, 21.965], [5.839, 7.078, 17.994], [6.366, 7.166, 13.811], [0.93, 4.935, 18.169], [2.77, 8.577, 23.356], [4.518, 7.287, 23.723], [4.351, 4.526, 16.476], [9.772, 3.328, 23.358], [1.088, 1.282, 20.0], [4.521, 5.912, 22.256], [8.023, 4.478, 23.786], [8.023, 7.286, 23.726], [4.522, 2.038, 23.733], [7.817, 6.675, 17.535], [2.771, 4.797, 21.967], [4.138, 8.775, 19.536], [8.172, 6.144, 15.681], [9.772, 4.792, 21.963], [6.271, 3.327, 23.359], [9.772, 8.577, 23.357], [7.972, 7.245, 19.67], [1.021, 7.286, 23.73], [4.522, 0.665, 22.26], [2.765, 7.323, 21.772], [0.656, 4.895, 16.264], [1.022, 2.037, 23.732], [9.021, 1.176, 17.777], [8.046, 3.121, 17.436], [10.046, 7.546, 19.709], [2.773, 2.075, 21.778], [4.475, 1.943, 15.336], [9.647, 1.87, 19.594], [2.771, 3.329, 23.36], [8.47, 0.466, 15.142], [1.11, 8.646, 19.664], [3.009, 1.945, 19.494], [6.272, 4.795, 21.968], [6.272, 7.32, 21.774], [6.334, 1.543, 19.545], [6.796, 4.762, 17.584], [2.253, 3.38, 18.196], [6.53, 1.744, 17.49], [8.022, 0.662, 22.258], [1.021, 5.914, 22.256], [0.549, 9.818, 14.286], [4.719, 3.283, 19.282], [8.021, 2.036, 23.728], [1.023, 0.665, 22.259], [0.694, 9.175, 16.834], [8.023, 5.912, 22.256], [9.774, 7.32, 21.774], [6.271, 8.578, 23.356], [2.772, 10.049, 21.969], [8.307, 8.55, 17.037], [4.225, 8.063, 14.422], [8.192, 3.431, 15.45], [10.424, 3.456, 14.541], [2.26, 6.978, 15.1], [3.508, 1.154, 17.634], [0.71, 5.436, 13.538], [10.46, 7.277, 15.542], [7.769, 2.998, 19.508], [9.925, 6.514, 17.967], [9.345, 10.077, 13.986], [3.618, 1.835, 12.263], [9.94, 3.577, 18.45], [4.547, 6.187, 20.158], [5.735, 9.882, 16.043], [1.343, 10.392, 15.83], [4.409, 0.466, 16.251], [6.33, 4.869, 14.898], [2.794, 6.061, 18.229], [6.565, 9.933, 18.802], [2.384, 3.742, 14.548], [2.394, 5.482, 14.119]]}, "run_times": ["melt and quench of 2 cells with the learned potential PET-MAD, 64 runs (166 atoms): 2,904 to 7,029 s each on 4 vCPUs (AMD EPYC, Intel Xeon).", "r²SCAN relaxation, 128 runs (166 atoms): 100 to 1,535 s each on 16 vCPUs (AMD EPYC, Intel Xeon).", "HSE06 single point, 4 runs (166 atoms): 404 to 807 s each on 16 vCPUs (AMD EPYC, Intel Xeon)."]}